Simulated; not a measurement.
{"formula": "TaSe2", "space_group": "R-3m", "property": "electric field gradients and quadrupole couplings", "method": {"name": "r²SCAN+rVV10", "program": "dft", "known_error": "In our tests on 74 crystals, 83 quadrupole couplings of various elements lay typically 10% from the measured ones, and within 25% four times in five, though small ones can be far off."}, "notes": ["The gradients are for atoms at rest. Vzz is the tensor's principal value of largest size. A coupling is the size of eQVzz/h, for the isotope's tabulated quadrupole moment Q (Stone, IAEA, INDC(NDS)-0833, 2021). A site's number counts its element's sites in the structure's order.", "Spin–orbit coupling is left out, which can move the gradients at and beside Ta. In our tests it moved some heavy elements' by next to nothing, and Bi's in Bi₂Se₃ by over half.", "The remaining notes are on the crystal's structure and ground state.", "A crystal with this formula and space group has been made, but this one began from another, predicted structure, and needn't have the same arrangement of atoms."], "caution": "Some of these results are doubtful; see the notes after them.", "values": {"sites": {"Ta": {"Vzz_1e21_V_per_m2": -17.8, "asymmetry": 0.0, "Vzz_axis": "along c", "isotope": "181Ta", "quadrupole_coupling_size_MHz": 1365, "highest_NQR_line_MHz": 292}, "Se1": {"Vzz_1e21_V_per_m2": -2.11, "asymmetry": 0.0}, "Se2": {"Vzz_1e21_V_per_m2": -1.59, "asymmetry": 0.0}}}, "structure": {"cell": {"a": 3.482, "c": 38.211}, "sites": [["Ta", "6c", 0, 0, 0.0824], ["Se", "6c", 0, 0, 0.2081], ["Se", "6c", 0, 0, 0.3729]], "relaxed_in": "r²SCAN+rVV10", "starting_structure": "a calculated one from the Alexandria database"}, "ground_state": {"method": "r²SCAN+rVV10", "program": "dft", "energy_above_hull_meV_per_atom": 31, "magnetic_order": "none"}, "notes_on_the_results": {"notes": ["By Löwdin's projections, Ta's d orbitals hold 3.88 electrons, and dxy + dx²−y² − (dxz + dyz)/2 − dz² is −0.12, with z along the axis of Vzz. These counts move charge from anions to cations, so they compare only between sites with like neighbours, and to about 0.03 electron. A positive imbalance makes Vzz more positive, but uneven p orbitals, which aren't counted, often outweigh it.", "At Se1 and Se2, a coarser mesh of k-points may change the gradient by up to a quarter, or by 0.04 × 10²¹ V/m² where it is small.", "The remaining notes are on the crystal's structure and ground state.", "The crystal lies 31 meV per atom above another structure of this formula, a measured one (COD 2310532) in space group P6_3/mmc."]}, "run_times": {"this_property": ["r²SCAN+rVV10 single point with electric field gradients, 2 runs (6 atoms): 9 s (1,600 k-points) and 17 s (3,125 k-points) on 16 vCPUs (Intel Xeon).", "r²SCAN+rVV10 single point (6 atoms, 675 k-points): 16 s on 4 vCPUs (Intel Xeon).", "Together these used 8.0 vCPU-minutes."]}}